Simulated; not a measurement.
{"formula": "V2CoRhGe2", "space_group": "Pm", "property": "electric field gradients and quadrupole couplings", "method": {"name": "r²SCAN", "program": "dft", "known_error": "In our tests on 74 crystals, 83 quadrupole couplings of various elements lay typically 10% from the measured ones, and within 25% four times in five, though small ones can be far off."}, "notes": ["The gradients are for atoms at rest. Vzz is the tensor's principal value of largest size. A coupling is the size of eQVzz/h, for the isotope's tabulated quadrupole moment Q (Stone, IAEA, INDC(NDS)-0833, 2021). A site's number counts its element's sites in the structure's order.", "The remaining notes are on the crystal's structure and ground state.", "r²SCAN puts the magnetic metals Cr, Fe and Co too low in energy beside many of their compounds, so one that has been made can seem unstable, most of all where that element is among its competing phases.", "In an intermetallic compound, boride, carbide or silicide of a transition metal, the gap in r²SCAN can be too wide as well as too narrow."], "caution": "Some of these results are doubtful; see the notes after them.", "structure": {"cell": {"a": 6.893, "b": 3.957, "c": 13.185, "beta": 99.64}, "sites": [["V", "1a", 0, 0, 0], ["V", "1a", 0.2397, 0, 0.7494], ["V", "1a", 0.4867, 0, 0.4854], ["V", "1a", 0.7526, 0, 0.2478], ["V", "1b", 0.2335, 0.5, 0.2458], ["V", "1b", 0.4777, 0.5, 0.9927], ["V", "1b", 0.7378, 0.5, 0.7443], ["V", "1b", 0.9878, 0.5, 0.4855], ["Co", "1a", 0.055, 0, 0.1846], ["Co", "1a", 0.2983, 0, 0.9332], ["Co", "1a", 0.8037, 0, 0.4268], ["Co", "1b", 0.2998, 0.5, 0.4257], ["Rh", "1a", 0.5494, 0, 0.6791], ["Rh", "1b", 0.0508, 0.5, 0.6807], ["Rh", "1b", 0.5537, 0.5, 0.1825], ["Rh", "1b", 0.8023, 0.5, 0.9341], ["Ge", "1a", 0.1169, 0, 0.3683], ["Ge", "1a", 0.3556, 0, 0.1178], ["Ge", "1a", 0.6028, 0, 0.8714], ["Ge", "1a", 0.8604, 0, 0.6076], ["Ge", "1b", 0.122, 0.5, 0.8728], ["Ge", "1b", 0.3583, 0.5, 0.6071], ["Ge", "1b", 0.6167, 0.5, 0.3727], ["Ge", "1b", 0.8774, 0.5, 0.1245]], "relaxed_in": "r²SCAN", "starting_structure": "a calculated one from the Open Quantum Materials Database"}, "values": {"sites": {"V1": {"Vzz_1e21_V_per_m2": 0.132, "asymmetry": 0.87, "Vzz_axis": "along b", "isotope": "51V", "quadrupole_coupling_size_MHz": 0.166, "highest_NQR_line_MHz": 0.033}, "V2": {"Vzz_1e21_V_per_m2": -0.27, "asymmetry": 0.64, "Vzz_axis": "at 83° to its shortest bond (to Co)", "isotope": "51V", "quadrupole_coupling_size_MHz": 0.345, "highest_NQR_line_MHz": 0.071}, "V3": {"Vzz_1e21_V_per_m2": -0.47, "asymmetry": 0.59, "Vzz_axis": "at 79° to its shortest bond (to Co)", "isotope": "51V", "quadrupole_coupling_size_MHz": 0.59, "highest_NQR_line_MHz": 0.122}, "V4": {"Vzz_1e21_V_per_m2": 0.33, "asymmetry": 0.61, "Vzz_axis": "at 59° to its shortest bond (to Co)", "isotope": "51V", "quadrupole_coupling_size_MHz": 0.416, "highest_NQR_line_MHz": 0.086}, "V5": {"Vzz_1e21_V_per_m2": 0.27, "asymmetry": 0.69, "Vzz_axis": "towards a neighbouring Co", "isotope": "51V", "quadrupole_coupling_size_MHz": 0.34, "highest_NQR_line_MHz": 0.069}, "V6": {"Vzz_1e21_V_per_m2": 0.23, "asymmetry": 0.21, "Vzz_axis": "at 57° to its shortest bond (to Co)", "isotope": "51V", "quadrupole_coupling_size_MHz": 0.289, "highest_NQR_line_MHz": 0.062}, "V7": {"Vzz_1e21_V_per_m2": 0.3, "asymmetry": 0.22, "Vzz_axis": "at 40° to its shortest bond (to Rh)", "isotope": "51V", "quadrupole_coupling_size_MHz": 0.374, "highest_NQR_line_MHz": 0.08}, "V8": {"Vzz_1e21_V_per_m2": -0.22, "asymmetry": 0.61, "Vzz_axis": "at 63° to its shortest bond (to Co)", "isotope": "51V", "quadrupole_coupling_size_MHz": 0.282, "highest_NQR_line_MHz": 0.058}, "Co1": {"Vzz_1e21_V_per_m2": 0.158, "asymmetry": 0.54, "isotope": "59Co", "quadrupole_coupling_size_MHz": 1.61, "highest_NQR_line_MHz": 0.334}, "Co2": {"Vzz_1e21_V_per_m2": 0.35, "asymmetry": 0.03, "isotope": "59Co", "quadrupole_coupling_size_MHz": 3.51, "highest_NQR_line_MHz": 0.753}, "Co3": {"Vzz_1e21_V_per_m2": -0.67, "asymmetry": 0.17, "isotope": "59Co", "quadrupole_coupling_size_MHz": 6.76, "highest_NQR_line_MHz": 1.44}, "Co4": {"Vzz_1e21_V_per_m2": -0.39, "asymmetry": 0.57, "isotope": "59Co", "quadrupole_coupling_size_MHz": 3.96, "highest_NQR_line_MHz": 0.819}, "Rh1": {"Vzz_1e21_V_per_m2": -0.41, "asymmetry": 0.37}, "Rh2": {"Vzz_1e21_V_per_m2": -0.48, "asymmetry": 0.47}, "Rh3": {"Vzz_1e21_V_per_m2": -0.69, "asymmetry": 0.79}, "Rh4": {"Vzz_1e21_V_per_m2": -0.94, "asymmetry": 0.29}, "Ge1": {"Vzz_1e21_V_per_m2": -0.36, "asymmetry": 0.9, "isotope": "73Ge", "quadrupole_coupling_size_MHz": 1.72, "highest_NQR_line_MHz": 0.267}, "Ge2": {"Vzz_1e21_V_per_m2": -0.56, "asymmetry": 0.17, "isotope": "73Ge", "quadrupole_coupling_size_MHz": 2.66, "highest_NQR_line_MHz": 0.442}, "Ge3": {"Vzz_1e21_V_per_m2": 0.9, "asymmetry": 0.41, "isotope": "73Ge", "quadrupole_coupling_size_MHz": 4.27, "highest_NQR_line_MHz": 0.701}, "Ge4": {"Vzz_1e21_V_per_m2": -1.47, "asymmetry": 0.37, "isotope": "73Ge", "quadrupole_coupling_size_MHz": 6.97, "highest_NQR_line_MHz": 1.15}, "Ge5": {"Vzz_1e21_V_per_m2": 0.73, "asymmetry": 0.0, "isotope": "73Ge", "quadrupole_coupling_size_MHz": 3.44, "highest_NQR_line_MHz": 0.574}, "Ge6": {"Vzz_1e21_V_per_m2": -1.02, "asymmetry": 0.25, "isotope": "73Ge", "quadrupole_coupling_size_MHz": 4.81, "highest_NQR_line_MHz": 0.798}, "Ge7": {"Vzz_1e21_V_per_m2": 0.56, "asymmetry": 0.13, "isotope": "73Ge", "quadrupole_coupling_size_MHz": 2.67, "highest_NQR_line_MHz": 0.445}, "Ge8": {"Vzz_1e21_V_per_m2": -0.54, "asymmetry": 0.79, "isotope": "73Ge", "quadrupole_coupling_size_MHz": 2.55, "highest_NQR_line_MHz": 0.402}}}, "ground_state": {"method": "r²SCAN", "program": "dft", "energy_above_hull_meV_per_atom": 38, "magnetic_order": "none"}, "notes_on_the_results": {"notes": ["By Löwdin's projections, V3's d orbitals hold 3.85 electrons, and dxy + dx²−y² − (dxz + dyz)/2 − dz² is −0.02, with z along the axis of Vzz; V4's d orbitals hold 3.85 electrons, and dxy + dx²−y² − (dxz + dyz)/2 − dz² is +0.02, with z along the axis of Vzz; V7's d orbitals hold 3.81 electrons, and dxy + dx²−y² − (dxz + dyz)/2 − dz² is +0.01, with z along the axis of Vzz. These counts move charge from anions to cations, so they compare only between sites with like neighbours, and to about 0.03 electron. A positive imbalance makes Vzz more positive, but uneven p orbitals, which aren't counted, often outweigh it.", "Where the asymmetry is near 1, Vzz's sign and axis say little."]}, "run_times": {"this_property": ["r²SCAN single point with electric field gradients (24 atoms, 120 k-points): 46 s on 16 vCPUs (AMD EPYC).", "r²SCAN single point (24 atoms, 120 k-points): 59 s on 16 vCPUs (AMD EPYC).", "Together these used 28 vCPU-minutes."]}}